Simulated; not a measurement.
{"formula": "Eu3B8O16", "space_group": "P-1", "property": "band gap", "method": {"name": "HSE06, without phonons or spin–orbit coupling", "program": "dft", "known_error": "In our tests HSE06 and r²SCAN disagreed on which magnets are half-metals, as on Co₂MnSi and Co₂FeSi, and we have no test of one spin's gap against measurement."}, "notes": ["HSE06 exaggerates a metal's splitting of the spins, and can make a half-metal of one that really has no such gap, or no moments.", "The calculation keeps the crystal's symmetry, so it could miss a gap that needs orbitals or charges to order, or atoms to pair.", "The remaining notes are on the crystal's structure and ground state.", "r²SCAN can make the volume of a compound of divalent Eu 5% too small. It also binds trivalent Eu too weakly, by about 0.6 eV for each Eu atom beyond its usual error, in our test against measurement.", "r²SCAN can choose the wrong magnetic order in a metal."], "caution": "The crystal's structure or ground state is in some doubt; see the notes after the results.", "values": {"band_gap_eV": 0.0, "gap_of_one_spin_eV": 7.31}, "structure": {"cell": {"a": 4.72, "b": 7.078, "c": 7.92, "alpha": 76.46, "beta": 77.94, "gamma": 87.11}, "sites": [["Eu", "1a", 0, 0, 0], ["Eu", "2i", 0.0995, 0.5982, 0.7219], ["B", "2i", 0.2831, 0.7405, 0.3174], ["B", "2i", 0.2797, 0.1843, 0.5534], ["B", "2i", 0.4611, 0.3192, 0.9618], ["B", "2i", 0.4705, 0.0807, 0.2577], ["O", "2i", 0.0257, 0.307, 0.6098], ["O", "2i", 0.17, 0.322, 0.988], ["O", "2i", 0.264, 0.1707, 0.3748], ["O", "2i", 0.2685, -0.0025, 0.6816], ["O", "2i", 0.3377, 0.9321, 0.1962], ["O", "2i", 0.3773, 0.5912, 0.2035], ["O", "2i", 0.3951, 0.7668, 0.9053], ["O", "2i", 0.448, 0.7134, 0.4555]], "relaxed_in": "r²SCAN", "starting_structure": "a guess, made by putting other elements into another crystal's structure, and relaxing or resizing it with learned potentials"}, "ground_state": {"method": "r²SCAN", "program": "dft", "energy_above_hull_meV_per_atom": 0, "band_gap_eV": 0.0, "magnetic_order": "ferromagnetic", "kind_of_order_is_decided_in_this_method": false}, "notes_on_the_results": {"notes": ["The bands touch, cross or nearly do, so any gap is under 0.05 eV.", "The band edges aren't followed once the gap has closed, so how far the bands overlap or have crossed is unknown.", "It is a half-metal in HSE06: the minority spin has a gap of 7.31 eV, with the Fermi level about 3.0 eV above the gap's lower edge.", "In r²SCAN it is a half-metal too.", "The remaining notes are on the crystal's structure and ground state.", "Its Eu has a moment of about 6 μB, which marks it as trivalent, or nearly so. The real trivalent ion has no moment in its ground state, since its orbital moment, which is left out here, cancels its spin. r²SCAN also puts its one empty majority-spin 4f level at or just above the Fermi level, which closes any real gap or makes it far too narrow.", "The magnetic order is undecided, since the lowest states are too close to rank with confidence.", "The ground state's Fermi level lies less than 0.1 eV above a gap of about 0.5 eV, with 1 electron between them for every 27 atoms, and less than 0.1 eV below a gap of about 4.2 eV, with 2 holes between them for every 27 atoms. r²SCAN puts europium's filled 4f states too high, which often closes a gap, and then makes its magnetic order unreliable. In that functional the crystal's electrons nearly fill whole bands, so the real one may well be a semiconductor."]}, "run_times": {"this_property": ["HSE06 single point with band energies, 2 runs (27 atoms, 72 k-points, bands at 9 k-points, spin-polarised): 6.0 to 7.3 min each on 16 vCPUs (Intel Xeon).", "PBEsol+U single point, 2 runs (27 atoms, 12 k-points, spin-polarised): 13 to 19 s each on 4 vCPUs (Intel Xeon).", "PBEsol+U search for the lowest filling of the orbitals (27 atoms, 12 k-points, spin-polarised, light settings): 4.6 min on 4 vCPUs (Intel Xeon).", "Together these used 3.9 vCPU-hours."]}}